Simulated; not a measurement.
{"formula": "HfCu2Ga2", "space_group": "I4/mmm", "property": "plasma frequency and Fermi velocity", "method": {"name": "r²SCAN", "program": "The DFT code and BoltzTraP2 26.3.1", "known_error": "In our tests on 28 metals, its plasma frequencies missed the measured ones by 13% in the median and were mostly too high, most of all in the magnets Fe and FeSn, at 1.7 and 2.6 times the measured."}, "notes": ["BoltzTraP2 interpolated the bands from 264 irreducible k-points. The sums over the Fermi surface are at 300 K, without spin–orbit coupling. The plasma frequency is Drude's, unscreened. All electrons are taken to have one mean free path λ, which isn't calculated. Correlations that make electrons heavier are left out."], "values": {"plasma_frequency_eV": 5.98, "rms_fermi_velocity_1e5_m_per_s": 7.85, "resistivity_times_mean_free_path_1e-16_ohm_m2": 11.1, "lowest_plasma_frequency_eV": 5.57, "highest_plasma_frequency_eV": 6.71, "resistivity_times_mean_free_path_along_best_axis_1e-16_ohm_m2": 8.44, "resistivity_times_mean_free_path_along_worst_axis_1e-16_ohm_m2": 13.2}, "structure": {"cell": {"a": 3.823, "c": 10.349}, "sites": [["Hf", "2a", 0, 0, 0], ["Cu", "4d", 0, 0.5, 0.25], ["Ga", "4e", 0, 0, 0.3867]], "relaxed_in": "r²SCAN", "starting_structure": "a calculated one from the Alexandria database"}, "ground_state": {"method": "r²SCAN", "program": "dft", "energy_above_hull_meV_per_atom": 82, "magnetic_order": "none"}, "notes_on_the_results": {"notes": ["The plasma frequency is 5.57 eV in the ab plane and 6.71 along c, with a root mean square of 5.98. On their own k-mesh, these sums have 0.34 states per eV and atom at the Fermi level.", "The resistivity times λ is 13.2 × 10⁻¹⁶ Ω m² in the ab plane and 8.44 along c, with a harmonic mean of 11.1."]}, "run_times": {"this_property": ["r²SCAN single point with band energies, 3 runs (5 atoms, 576 k-points): from 12 s (bands at 100 k-points) to 33 s (bands at 264 k-points) on 4 vCPUs, summing to 58 s.", "BoltzTraP2, band interpolation and Boltzmann transport, 2 runs (5 atoms, 4 bands): 7 s (100 irreducible k-points) and 8 s (264 irreducible k-points) on 4 vCPUs (AMD EPYC).", "Together these used 4.9 vCPU-minutes."]}}